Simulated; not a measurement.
{"formula": "Ba12Pd5Pt", "space_group": "C2/m", "property": "Bader charges", "method": {"name": "r²SCAN+rVV10, with Bader's analysis of the density", "program": "our DFT code", "known_error": "In our tests on over 100 crystals, our DFT code's and VASP's mean charges of an element differed by 0.01 e in the median, and by about 0.3 e at most, in perchlorates, where our DFT code's match a calculation with all the electrons."}, "notes": ["Sites are numbered by element in the order of the structure's list, and are given only where an element's atoms differ by 0.05 e or more.", "A Bader charge is not an oxidation state: in a salt it's usually smaller, and in an alloy it also counts how the atoms share the space.", "Our own script averages the atoms' charges, and gives any maximum of the density on a bond between two like atoms of a non-metal or metalloid to those atoms.", "Electrons between the atoms, as in an electride, count as an atom's unless the density has a maximum there.", "The values leave out spin–orbit coupling."], "structure": {"cell": {"a": 7.912, "b": 13.692, "c": 15.111, "beta": 100.13}, "sites": [["Ba", "4i", 0.132, 0, 0.3856], ["Ba", "4i", 0.2945, 0, 0.8846], ["Ba", "8j", 0.1266, 0.3351, 0.3857], ["Ba", "8j", 0.2055, 0.1667, 0.1154], ["Pd", "2a", 0, 0, 0], ["Pd", "4g", 0, 0.3333, 0], ["Pd", "4h", 0, 0.1667, 0.5], ["Pt", "2d", 0, 0.5, 0.5]], "relaxed_in": "r²SCAN+rVV10", "starting_structure": "a calculated one from the Alexandria database"}, "values": {"mean_charges_e": {"Ba": 0.82, "Pd": -1.62, "Pt": -1.77}, "charges_of_unlike_sites_e": {"Ba1": 0.85, "Ba2": 0.79, "Ba3": 0.85, "Ba4": 0.79}, "mean_basin_volumes_Å3": {"Ba": 45.7, "Pd": 42.9, "Pt": 43.5}}, "ground_state": {"method": "r²SCAN+rVV10", "program": "our DFT code", "energy_above_hull_meV_per_atom": 2, "magnetic_order": "none"}, "run_times": {"this_property": ["Our DFT code, r²SCAN+rVV10 single point with Bader charges (18 atoms, 135 k-points): 45 s on 16 vCPUs (AMD EPYC)."]}}